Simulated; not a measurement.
{"material": "amorphous SiO₂/largely crystalline HfO₂ with an oxide layer of 50% Eu and 50% Nb", "family": "dipole layers between amorphous silica and largely crystalline hafnia", "design": {"dopant": "Eu", "codopant": "Nb", "share": 50}, "added_cations_1e14_per_cm2": {"Eu": 3.63, "Nb": 3.63}, "method": "Learned potentials made this structure. NEP89 quenched the two films, and PET-MAD relaxed them, and then, with every mass set to 25 u, melted the middle of the stack at 5000 K, held it at 3200 K for 4.5 ps, cooled it to 1400 K in 9 ps and then to 100 K, and relaxed it. r²SCAN in VASP at 420 eV (PAW, Γ point, dipole correction) then relaxed it for up to 12 steps, towards 0.12 eV/Å. Atoms tagged 0 stayed where the potentials put them, and those tagged 2 moved as one body. A threshold shift is the vacuum step of a blank, which is the same stack with a layer of HfO₂, less this stack's. The learned potential is poor for open 4f shells, so it melted Y in place of Eu, and only the DFT relaxation tells the two apart. There Eu is trivalent, with its 4f electrons held in the core, so their levels are left out of the gap. Our DFT code has no PAW file of Eu, Gd or Yb with 4f in the core, so VASP calculated these cells. The undoped ones are our DFT code's.", "check_against_measurements": "This method missed its check: for six elements, differences between mean shifts were 0.32 V off, where 0.25 was allowed and predicting no change gives 0.44. That supports a large change's direction, and not its size. The other quantities are unchecked. No measured shift was compared for Eu. No measured shift was compared for Nb.", "limits": "There is no silicon channel, gate metal or fixed charge, and the layer was put at the interface by hand. The potentials have no explicit long-range electrostatics. PET-MAD's energies favour large dipoles more than r²SCAN's do, so it probably exaggerates differences between layers. The slab's free faces can set its gap. The melt's height is fixed by an assumed volume for each oxide, which the added thickness mostly repeats.", "note": "This is one small glass. Its step scatters from glass to glass by 0.6 to 1.2 V, depending on the layer, so only the mean of many is a prediction. A state's shares are of its weight inside VASP's PAW spheres, and another division would give other shares.", "zero_of_the_shifts": "The blank only adds HfO₂ to HfO₂, which should shift nothing, yet its vacuum step lies 0.26 ± 0.05 V from that of the stack with no layer, for an unknown cause. So the zero of these shifts is unsure by about that much, and those from the blank were mostly more negative than the measured ones. This layer's mean shift is negative from the blank and positive from the stack with no layer, so the calculation doesn't show which way it moves a threshold.", "threshold_shift_of_all_cells_V": {"mean": -0.213, "standard_error": 0.067, "cells": 127, "mean_from_the_stack_with_no_layer": 0.052}, "r2SCAN": {"vacuum_step_hafnia_less_silica_eV": -1.21, "slab_gap_eV": 3.42, "highest_filled_state_shares": {"O": 0.96, "Si": 0.01, "Hf": 0.0, "Eu": 0.03, "Nb": 0.01}, "lowest_empty_state_shares": {"O": 0.13, "Si": 0.0, "Hf": 0.06, "Eu": 0.04, "Nb": 0.77}, "threshold_shift_V": -0.34, "largest_force_left_eV_per_angstrom": 0.143, "dopants": {"Eu": {"effective_coordination_number": 4.94, "oxygen_bond_angstrom": 2.283, "share_of_its_oxygens_on_Si": 0.3, "share_of_its_oxygens_on_Hf": 0.65}, "Nb": {"effective_coordination_number": 4.16, "oxygen_bond_angstrom": 1.902, "share_of_its_oxygens_on_Si": 0.28, "share_of_its_oxygens_on_Hf": 0.61}}, "Si_O_Si_bridges": 42, "oxygens_on_one_Si": 12, "O_O_bonds": 0}, "structure_from_the_learned_potentials": {"cell_angstrom": [10.5, 10.5, 30.0], "elements": "O O Si O O O O O O O Si O O O Si Si O O Si Si O O Si Si O O Si O Si Si O Si Si Si Si Si O Si Si O Si O Si O O O O O Si O O O O O O Si O O O O O O O Si O O Si O O O O O Hf O O Hf O O O O O Hf Hf Hf O Hf O O O O Hf O O O Hf O O Hf Hf O O O O O O O Hf O O O Hf Hf Hf O O O O O O O O Hf O O O Hf Hf Hf O Hf O Hf O O Hf O O O O Hf Hf Hf O O Eu O O O Eu O Eu O Nb O Nb O O O Eu O O O O O O O Nb Nb", "tags": "010111010010110100001001011111000111000000000101000011110111110111111000211212212211112222212211112211211212211121122121221121121222211211221221111111111111111111111111", "positions_angstrom": [[8.918, 8.432, 8.526], [3.117, 10.414, 12.457], [9.775, 1.052, 7.293], [7.668, 9.993, 10.294], [9.639, 8.46, 11.145], [5.449, 0.572, 11.223], [4.837, 8.443, 8.124], [5.198, 6.186, 17.891], [6.283, 1.078, 8.74], [0.777, 1.049, 6.705], [5.071, 7.52, 13.232], [5.702, 6.305, 5.696], [0.86, 0.192, 11.118], [4.931, 6.692, 10.118], [7.134, 6.383, 6.568], [1.507, 0.033, 12.6], [3.78, 4.45, 5.441], [2.109, 9.531, 5.58], [1.842, 8.138, 6.422], [5.511, 2.351, 8.094], [10.164, 6.895, 13.347], [2.535, 3.349, 7.395], [4.111, 5.93, 6.092], [7.836, 3.8, 10.482], [6.579, 3.515, 7.872], [0.819, 9.141, 13.133], [0.496, 1.351, 10.072], [3.351, 3.464, 12.427], [9.911, 8.338, 12.748], [8.409, 8.545, 10.089], [4.159, 5.885, 7.716], [8.142, 3.76, 7.594], [2.794, 3.078, 8.964], [10.004, 3.459, 12.16], [2.375, 4.532, 11.64], [8.994, 7.383, 19.247], [8.94, 2.442, 6.993], [2.239, 0.499, 6.278], [9.228, 8.556, 6.936], [8.087, 7.658, 6.166], [5.133, 6.892, 8.559], [8.111, 5.044, 6.569], [3.501, 2.99, 6.13], [4.367, 2.756, 9.163], [4.866, 2.257, 6.62], [10.267, 2.486, 10.919], [2.849, 6.98, 5.773], [6.538, 4.744, 10.538], [3.508, 9.333, 8.454], [3.264, 0.193, 7.56], [6.653, 6.576, 8.11], [2.259, 8.384, 7.991], [7.42, 7.34, 10.6], [2.665, 6.011, 12.128], [9.558, 2.748, 13.541], [4.28, 9.972, 11.446], [0.204, 7.961, 6.478], [2.401, 4.252, 10.031], [7.443, 2.229, 10.718], [5.774, 6.261, 12.508], [5.013, 8.714, 12.156], [1.078, 9.099, 16.701], [8.663, 4.085, 9.105], [6.746, 0.822, 10.276], [3.57, 9.651, 10.023], [8.735, 4.348, 11.71], [6.252, 6.268, 10.964], [1.873, 1.826, 9.396], [7.23, 4.635, 16.266], [9.102, 10.183, 6.684], [2.8, 1.732, 5.348], [9.939, 0.973, 8.912], [10.386, 8.04, 24.226], [6.958, 0.062, 18.772], [8.639, 0.036, 21.016], [6.885, 2.792, 24.228], [9.553, 4.148, 18.507], [1.638, 4.085, 24.6], [3.385, 1.317, 22.838], [5.123, 0.031, 21.066], [10.384, 9.292, 22.642], [3.386, 2.791, 24.226], [0.634, 2.518, 14.988], [10.446, 4.474, 20.345], [9.6, 3.732, 15.803], [1.166, 7.23, 18.095], [8.636, 1.646, 24.652], [3.385, 6.568, 22.84], [6.887, 6.567, 22.84], [8.634, 9.335, 24.6], [8.636, 5.455, 23.127], [3.685, 1.946, 15.058], [10.386, 6.57, 22.836], [1.634, 1.644, 24.65], [10.318, 1.063, 20.524], [4.313, 4.659, 15.862], [7.836, 7.818, 20.307], [6.224, 6.502, 19.554], [3.386, 8.041, 24.227], [5.135, 1.645, 24.652], [9.006, 2.591, 20.563], [9.828, 8.586, 18.557], [10.385, 1.318, 22.84], [1.531, 2.713, 16.849], [5.583, 9.378, 16.386], [5.136, 6.895, 24.652], [3.615, 4.128, 20.532], [6.885, 9.29, 22.644], [10.385, 4.042, 22.646], [6.65, 4.389, 19.085], [5.522, 0.422, 17.562], [2.452, 4.553, 16.879], [6.887, 8.04, 24.227], [1.779, 5.107, 21.071], [3.698, 3.583, 18.41], [5.131, 4.086, 24.601], [8.632, 4.087, 24.602], [1.156, 2.704, 20.148], [6.886, 1.318, 22.84], [5.152, 2.886, 20.748], [8.638, 6.894, 24.652], [5.135, 0.205, 23.127], [3.832, 0.198, 18.652], [8.463, 5.073, 21.017], [3.385, 4.041, 22.642], [7.173, 3.413, 20.728], [6.835, 9.627, 20.517], [1.634, 0.205, 23.125], [4.974, 5.552, 20.895], [5.135, 5.455, 23.128], [5.135, 9.335, 24.6], [8.634, 0.206, 23.127], [6.885, 4.04, 22.644], [1.75, 0.135, 20.859], [3.448, 9.454, 20.374], [1.634, 9.336, 24.598], [6.152, 7.853, 14.444], [5.289, 8.266, 19.915], [3.386, 9.29, 22.643], [10.386, 2.791, 24.228], [5.637, 4.107, 17.369], [1.635, 5.456, 23.128], [1.634, 6.895, 24.652], [1.578, 5.271, 18.488], [1.635, 6.406, 13.973], [7.032, 0.591, 14.672], [1.876, 4.288, 14.86], [5.919, 3.316, 13.921], [2.186, 1.666, 18.55], [2.495, 8.155, 19.241], [7.7, 2.704, 14.942], [3.759, 7.307, 14.143], [7.356, 9.345, 14.885], [6.104, 2.211, 16.886], [9.024, 5.047, 17.031], [10.278, 6.522, 19.705], [8.624, 9.057, 13.517], [8.473, 9.177, 16.351], [4.516, 7.426, 16.216], [0.114, 0.66, 18.577], [9.996, 0.982, 15.884], [2.435, 6.655, 16.473], [10.215, 6.394, 16.677], [0.868, 4.296, 12.331], [7.984, 6.551, 18.254], [1.261, 1.237, 13.624], [4.115, 3.405, 14.197], [10.093, 10.029, 17.061]]}, "structure_after_r2SCAN": {"cell_angstrom": [10.5, 10.5, 30.0], "elements": "O O Si O O O O O O O Si O O O Si Si O O Si Si O O Si Si O O Si O Si Si O Si Si Si Si Si O Si Si O Si O Si O O O O O Si O O O O O O Si O O O O O O O Si O O Si O O O O O Hf O O Hf O O O O O Hf Hf Hf O Hf O O O O Hf O O O Hf O O Hf Hf O O O O O O O Hf O O O Hf Hf Hf O O O O O O O O Hf O O O Hf Hf Hf O Hf O Hf O O Hf O O O O Hf Hf Hf O O Eu O O O Eu O Eu O Nb O Nb O O O Eu O O O O O O O Nb Nb", "tags": "010111010010110100001001011111000111000000000101000011110111110111111000211212212211112222212211112211211212211121122121221121121222211211221221111111111111111111111111", "positions_angstrom": [[8.918, 8.432, 8.526], [3.206, 10.429, 12.448], [9.775, 1.052, 7.293], [7.689, 10.013, 10.298], [9.727, 8.528, 11.09], [5.478, 0.665, 11.205], [4.837, 8.443, 8.124], [5.632, 6.524, 17.889], [6.283, 1.078, 8.74], [0.777, 1.049, 6.705], [5.29, 7.698, 13.213], [5.702, 6.305, 5.696], [0.894, 0.252, 11.155], [4.988, 6.681, 10.128], [7.134, 6.383, 6.568], [1.607, 0.111, 12.613], [3.78, 4.45, 5.441], [2.109, 9.531, 5.58], [1.842, 8.138, 6.422], [5.511, 2.351, 8.094], [10.18, 7.009, 13.335], [2.535, 3.349, 7.395], [4.111, 5.93, 6.092], [7.9, 3.814, 10.515], [6.579, 3.515, 7.872], [0.936, 9.192, 13.133], [0.505, 1.366, 10.067], [3.584, 3.814, 12.339], [9.99, 8.445, 12.695], [8.453, 8.579, 10.086], [4.159, 5.885, 7.716], [8.142, 3.76, 7.594], [2.794, 3.078, 8.964], [10.147, 3.521, 12.137], [2.463, 4.735, 11.566], [9.439, 7.695, 19.256], [8.94, 2.442, 6.993], [2.239, 0.499, 6.278], [9.228, 8.556, 6.936], [8.087, 7.658, 6.166], [5.133, 6.892, 8.559], [8.111, 5.044, 6.569], [3.501, 2.99, 6.13], [4.367, 2.756, 9.163], [4.866, 2.257, 6.62], [10.31, 2.541, 10.886], [2.849, 6.98, 5.773], [6.604, 4.759, 10.602], [3.508, 9.333, 8.454], [3.264, 0.193, 7.56], [6.653, 6.576, 8.11], [2.259, 8.384, 7.991], [7.496, 7.356, 10.593], [2.604, 6.257, 12.003], [9.822, 2.842, 13.558], [4.347, 10.029, 11.403], [0.204, 7.961, 6.478], [2.424, 4.306, 9.985], [7.511, 2.24, 10.721], [5.916, 6.37, 12.54], [5.156, 8.788, 12.047], [1.555, 9.437, 16.686], [8.663, 4.085, 9.105], [6.788, 0.855, 10.267], [3.599, 9.693, 10.009], [8.826, 4.363, 11.734], [6.326, 6.296, 10.973], [1.882, 1.829, 9.39], [7.601, 4.96, 16.259], [9.102, 10.183, 6.684], [2.8, 1.732, 5.348], [9.939, 0.973, 8.912], [10.884, 8.366, 24.191], [7.46, 0.379, 18.76], [9.112, 0.356, 21.004], [7.383, 3.118, 24.193], [9.976, 4.467, 18.476], [2.136, 4.411, 24.565], [3.883, 1.642, 22.804], [5.612, 0.351, 21.042], [10.882, 9.617, 22.607], [3.883, 3.116, 24.191], [1.019, 2.787, 14.918], [10.951, 4.8, 20.279], [10.037, 4.08, 15.693], [1.584, 7.551, 18.127], [9.134, 1.972, 24.618], [3.883, 6.893, 22.806], [7.384, 6.892, 22.805], [9.132, 9.661, 24.565], [9.134, 5.78, 23.092], [3.806, 2.291, 14.917], [10.884, 6.895, 22.802], [2.132, 1.97, 24.616], [10.776, 1.393, 20.522], [4.651, 4.974, 15.895], [8.28, 8.141, 20.3], [6.678, 6.834, 19.526], [3.884, 8.366, 24.192], [5.633, 1.97, 24.617], [9.466, 2.911, 20.552], [10.275, 8.88, 18.542], [10.883, 1.644, 22.805], [1.914, 3.032, 16.786], [6.038, 9.678, 16.418], [5.634, 7.22, 24.617], [4.117, 4.449, 20.527], [7.382, 9.616, 22.609], [10.882, 4.367, 22.611], [7.082, 4.731, 19.046], [6.004, 0.727, 17.592], [2.794, 4.865, 16.866], [7.385, 8.365, 24.192], [2.277, 5.426, 21.038], [4.089, 3.957, 18.407], [5.629, 4.411, 24.566], [9.13, 4.412, 24.567], [1.592, 3.017, 20.134], [7.384, 1.643, 22.805], [5.651, 3.224, 20.715], [9.136, 7.22, 24.618], [5.633, 0.53, 23.092], [4.327, 0.475, 18.645], [8.952, 5.408, 20.978], [3.883, 4.366, 22.607], [7.67, 3.783, 20.688], [7.321, 9.948, 20.513], [2.132, 0.531, 23.09], [5.481, 5.874, 20.888], [5.633, 5.781, 23.093], [5.632, 9.66, 24.566], [9.132, 0.532, 23.092], [7.383, 4.365, 22.609], [2.251, 0.466, 20.831], [3.941, 9.766, 20.356], [2.131, 9.661, 24.563], [6.364, 8.153, 14.383], [5.752, 8.598, 19.91], [3.883, 9.615, 22.608], [10.883, 3.116, 24.193], [6.008, 4.462, 17.372], [2.132, 5.781, 23.093], [2.132, 7.22, 24.617], [1.91, 5.556, 18.492], [1.764, 6.745, 13.977], [7.354, 0.9, 14.693], [2.235, 4.625, 14.818], [6.163, 3.647, 13.88], [2.62, 1.946, 18.504], [2.954, 8.483, 19.205], [7.986, 3.052, 14.899], [3.981, 7.482, 14.119], [7.636, 9.629, 14.901], [6.408, 2.543, 16.913], [9.446, 5.371, 16.974], [10.735, 6.858, 19.721], [8.775, 9.302, 13.407], [8.9, 9.446, 16.276], [4.822, 7.755, 16.221], [0.523, 0.955, 18.596], [10.424, 1.33, 15.919], [2.772, 6.941, 16.526], [10.65, 6.742, 16.618], [1.026, 4.322, 12.305], [8.436, 6.871, 18.252], [1.442, 1.34, 13.615], [4.335, 3.793, 14.125], [10.515, 10.324, 17.043]]}, "run_times": ["melt and quench of 2 cells with the learned potential PET-MAD, 64 runs (168 atoms): 2,501 to 6,194 s each on 4 vCPUs (AMD EPYC, Intel Xeon).", "r²SCAN relaxation in VASP, 128 runs (168 atoms): 1,434 to 18,487 s each on 16 vCPUs (AMD EPYC, Intel Xeon).", "HSE06 single point in VASP, 4 runs (168 atoms): 1,682 to 2,807 s each on 16 vCPUs (AMD EPYC, Intel Xeon)."]}